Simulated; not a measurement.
{"subject": "GaAs with Si on 3.7% of the As sites (8.1×10²⁰ cm⁻³)", "series": ["Dopants on 3.7% of the As sites of GaAs (8.1×10²⁰ cm⁻³)", "Si on As in GaAs"], "host": {"name": "GaAs", "space_group": "F-43m", "conventional_vectors_ang": {"a": [5.668, 0.0, 0.0], "b": [0.0, 5.668, 0.0], "c": [0.0, 0.0, 5.668]}, "about": "Its lattice was relaxed beforehand in our DFT code, with r²SCAN.", "conduction_edge_at": "Γ", "valence_edge_at": "Γ"}, "cell": {"about": "One neutral dopant in a periodic cell with the undoped lattice, so the dopants form an ordered array, all of them substitutional, with no pairs, clusters or compensating defects. It doesn't show whether so much can be dissolved, or how much of it would be active in a real sample. In particular, one neutral dopant can't form a negative DX centre by taking another's electron.", "formula": "Ga27As26Si", "nearest_dopants_apart_ang": 12.0, "vectors_ang": [[0.0, 8.502, 8.502], [8.502, 0.0, 8.502], [8.502, 8.502, 0.0]]}, "structure": {"method": "r²SCAN in VASP 6.6.1 (our patched build), on a k-mesh of 3×3×3, through Γ, with our own optimiser. PBEsol first relaxed 6 starts with no symmetry in a cell of 64 atoms: the dopant on its site, with its neighbours moved out or in, with a bond broken in either of two ways, and shaken. r²SCAN then relaxed the lowest few there, each with the symmetry that it nearly had, and the best once more with no symmetry and a bond stretched. The lowest, and up to three others that might be lower at this concentration, were then relaxed in this cell. A form with less symmetry is taken only if it's lower by about 0.03 eV. In r²SCAN, a dopant whose valence differs from the replaced atom's began with a moment, and unless one is given lost it, or was lower without it. A hybrid's own relaxation, which wasn't run, might trap a carrier that this leaves free.", "site": "As site, beside 4 Ga", "point_group": "-43m", "keeps_the_site's_symmetry": true, "dopant's_move_ang": 0.0, "bonds_ang": ["Ga 2.382", "Ga 2.382", "Ga 2.382", "Ga 2.382"], "the_replaced_atom's_bonds_ang": ["Ga 2.454", "Ga 2.454", "Ga 2.454", "Ga 2.454"], "atoms_near_the_dopant_ang": ["Si 0.000 0.000 0.000", "Ga 1.375 1.375 -1.375", "Ga -1.375 -1.375 -1.375", "Ga 1.375 -1.375 1.375", "Ga -1.375 1.375 1.375", "As 2.830 2.830 -0.012", "As -2.830 -2.830 -0.012", "As 2.830 -0.012 2.830", "As 0.012 -2.830 2.830", "As -2.830 -0.012 -2.830", "As 0.012 2.830 -2.830", "As -0.012 2.830 2.830", "As -2.830 0.012 2.830", "As -2.830 2.830 0.012", "As -0.012 -2.830 -2.830", "As 2.830 0.012 -2.830", "As 2.830 -2.830 0.012"]}, "lattice_strain": {"method": "r²SCAN in VASP 6.6.1 (our patched build): the doped cell's stress, less the undoped cell's and corrected for the plane waves' cutoff and the forces left on its atoms, over the host's stiffness. This is the strain that would free the cell, to first order, averaged over the dopant's orientations. It includes the free carriers' own effect. The bands below are at the undoped lattice, and the gap's further change is the undoped host's under this strain, in r²SCAN.", "known_error": "Against measured lattices, for 17 dopants in Si, Ge, diamond, GaAs, GaSb and two oxides, the median error in the strain over the dopants' density was 0.25 Å³, or 9%, with every sign right, which passed our check. In those oxides, Nb's in SrTiO₃ was 1% too large, and Sn's in In₂O₃ 37% too small. It has no layered host.", "mean_linear_strain_percent": -0.041, "linear_strain_over_the_dopants'_density_ang3": -0.5, "gap's_further_change_eV": 0.01}, "bands": {"method": "Each method is a self-consistent run in VASP 6.6.1 (our patched build) on the structure above, with a Gaussian smearing of 0.08 eV and no spin–orbit coupling. Our own script unfolds its orbitals by projecting them on the host's Bloch states. A doped cell's band edge is where most of the weight of the host's edge state has gone, so the dopant's own states may lie in the gap beyond it. Where the dopant splits degenerate states, an edge or valley is the mean of those that fold onto one k-point of the cell. Changes are from the same cell with no dopant, and an edge's own shift is against the mean potential at the cores of the host's atoms beyond the dopant's neighbours. A share on an atom is that of the weight within all the atoms' spheres. Carriers count as free where over half of their orbital (or 35%, if that gives a whole number of them) lies on the host's few states nearest the edge, or nearly all on its nearest dozen, and the edge itself holds some. Two filled orbitals that share one such state evenly count as one. The plane waves reach 430 eV, with the PAW files As_GW, Ga_d_GW and Si_GW. The undoped host's Fermi surface for that many carriers comes from fine k-meshes of its primitive cell, in the same method, at 0 K, and gives the rigid bands' values. The unfolded band's shift and slope at 4 pairs of k-points then give the values with the dopant, and those with the same carriers in a uniform background in its place. Those points lie away from the array's Bragg planes, on HSE06's surface for the nearest of 0.5, 1, 2 or 3 carriers in the cell. An ordered array also slows an orbital just by mixing in the host's states that it folds nearby, as a random alloy wouldn't. So the slope is divided by that which the same mixture of up to 14 of the nearest would have in the rigid bands. The Fermi level and the edges keep the array's repulsion between those states, except among nearly level ones, whose mean is taken. The optical mass is ne²/ε₀ωp², with ωp unscreened, so a measured plasma edge lies lower by about √ε∞. It has no enhancement by phonons. None of these functionals has the carriers' dynamical screening, which narrows a real doped crystal's gap, and only the hybrid has part of their exchange. The absorption edge is the lowest vertical transition that the carriers don't block, whether or not it's allowed, with no excitons or band tails. The band that holds no carriers is taken to shift as its edge does. The array folds host states near the valence edge onto each other, and the dopant's self-consistent potential mixes them. The scattering potential is the root-mean-square matrix element between those that first become nearly level, about 0.34 eV from the edge and 0.64 Å⁻¹ apart, times the cell's volume. Where a second band is nearly level at the same wavevector, the mean includes the element with it too, which may be zero by symmetry. In the Born approximation the rate of scattering between them goes as its square. It isn't a mobility, and says nothing of scattering between other states. It's left out where the dopant mixes them strongly with further levels.", "known_error": "The masses missed our check against measured plasma energies: for 10 pairs of host and dopant, HSE06's median error was 32%, and the meta-GGAs' 19 to 34%. In HSE06, Mo in In₂O₃ got no mass, and counts as a miss. P in Ge was within 1%, Sn in In₂O₃ about 10% too light, C in GaAs 45% too heavy, and Nb in SrTiO₃ 65% too light. Two labs' masses for Al in ZnO themselves differ by a factor of 1.8. The rise of the absorption edge, or of the Fermi level over the valence edge, missed our check: for 10 donors in oxides and GaN, HSE06's was always above the measured one, by a median of 0.24 eV, or 82%, and the meta-GGAs' by 0.23 to 0.29 eV. It had the right order in 39 of the 41 pairs of one lab's samples that differ by over 0.05 eV. The gap's narrowing by carriers missed our check: for Si in β-Ga₂O₃ and Zn in GaAs, HSE06 gave only about 12% of that inferred from measurements, and the meta-GGAs about 5%. In our tests on F in ZnO and Al in Si, a cutoff of 620 eV with finer grids moved the meta-GGAs' change of gap, Fermi level and mass by at most 1%. For Al in 54 atoms of Si, a finer k-mesh moved HSE06's by 3%, 1% and under 1%. The array's shape matters. For 147 dopants in two shapes of cell, scaled to one concentration, r²SCAN's change of gap differed by a median of 0.012 eV (28% of it), and for one in ten by over 0.04 eV, or more than its own size. Between two shapes of cell, for 120 donors and acceptors in r²SCAN, the dopant's effect on the Fermi level differed by a median of 0.006 eV (2% of its depth), and for one in ten by over 0.04 eV (9%). Its effect on the mass differed by under 4% of the mass for nine in ten. ", "HSE06, a screened hybrid": {"k_mesh": "2×2×2, through Γ", "spin": "It was run without spin.", "outcome": "Each dopant gives 1 free hole to the host's valence band, or 8.1×10²⁰ cm⁻³.", "undoped_gap_eV": 1.318, "gap_change_eV": -0.07, "conduction_edge": {"shift_eV": 0.089, "weight_kept_percent": 95, "on_the_dopant_percent": 0.6}, "valence_edge": {"shift_eV": 0.158, "weight_kept_percent": 94, "on_the_dopant_percent": 5.0}, "next_valleys": [{"band": "conduction", "at": "L", "from_the_edge_when_undoped_eV": 0.405, "change_eV": -0.028}], "free_holes": {"with_the_dopant": {"fermi_level_below_the_valence_edge_eV": 0.263, "fermi_level_below_the_conduction_edge_eV": 1.511, "absorption_edge's_rise_eV": 0.396, "optical_mass_in_electron_masses": 0.396, "unscreened_plasma_energy_eV": 1.68}, "undoped_in_a_uniform_background": {"gap_change_eV": -0.024, "fermi_level_below_the_valence_edge_eV": 0.264, "absorption_edge's_rise_eV": 0.442, "optical_mass_in_electron_masses": 0.399, "unscreened_plasma_energy_eV": 1.68}, "undoped_with_rigid_bands": {"fermi_level_below_the_valence_edge_eV": 0.255, "absorption_edge's_rise_eV": 0.458, "optical_mass_in_electron_masses": 0.402, "unscreened_plasma_energy_eV": 1.67, "states_at_the_fermi_level_per_eV_cm3": 5e+21}}, "band_at_the_fermi_surface": {"slope_over_the_undoped_band's": 1.02, "at_each_pair_of_k_points": [1.01, 1.02, 1.02, 1.01], "with_only_the_seven_nearest_put_down_to_the_array": 1.0, "with_the_array's_own_slowing": 0.96, "weight_kept_percent": 92, "on_the_dopant_percent": 5.3, "mostly_in_its_shell": "p", "on_the_replaced_atom_when_undoped_percent": 2.7}, "scattering_potential_for_holes_eV_ang3": 48.0}, "r²SCAN, a meta-GGA": {"k_mesh": "6×6×6, through Γ", "spin": "It was run without spin.", "outcome": "Each dopant gives 1 free hole to the host's valence band, or 8.1×10²⁰ cm⁻³.", "gap_change_eV": -0.036, "conduction_edge": {"shift_eV": 0.089, "weight_kept_percent": 94, "on_the_dopant_percent": 0.6}, "valence_edge": {"shift_eV": 0.124, "weight_kept_percent": 94, "on_the_dopant_percent": 4.9}, "next_valleys": [{"band": "conduction", "at": "L", "from_the_edge_when_undoped_eV": 0.41, "change_eV": -0.027}], "free_holes": {"with_the_dopant": {"fermi_level_below_the_valence_edge_eV": 0.249, "fermi_level_below_the_conduction_edge_eV": 1.139, "absorption_edge's_rise_eV": 0.419, "optical_mass_in_electron_masses": 0.406, "unscreened_plasma_energy_eV": 1.66}, "undoped_in_a_uniform_background": {"gap_change_eV": 0.007, "fermi_level_below_the_valence_edge_eV": 0.251, "absorption_edge's_rise_eV": 0.463, "optical_mass_in_electron_masses": 0.409, "unscreened_plasma_energy_eV": 1.66}, "undoped_with_rigid_bands": {"fermi_level_below_the_valence_edge_eV": 0.251, "absorption_edge's_rise_eV": 0.456, "optical_mass_in_electron_masses": 0.407, "unscreened_plasma_energy_eV": 1.66, "states_at_the_fermi_level_per_eV_cm3": 5.1e+21}, "rigid_bands'_change_with_spin_orbit_coupling": {"fermi_level's_depth_eV": 0.097, "optical_mass_percent": 24}}, "band_at_the_fermi_surface": {"slope_over_the_undoped_band's": 1.0, "at_each_pair_of_k_points": [0.99, 1.0, 1.0, 1.0], "with_only_the_seven_nearest_put_down_to_the_array": 0.99, "with_the_array's_own_slowing": 0.95, "weight_kept_percent": 92, "on_the_dopant_percent": 5.2, "mostly_in_its_shell": "p", "on_the_replaced_atom_when_undoped_percent": 2.7}, "scattering_potential_for_holes_eV_ang3": 47.0}, "TASK, a meta-GGA made for band gaps": {"k_mesh": "6×6×6, through Γ", "spin": "It was run without spin.", "outcome": "Each dopant gives 1 free hole to the host's valence band, or 8.1×10²⁰ cm⁻³.", "gap_change_eV": -0.049, "conduction_edge": {"shift_eV": 0.092, "weight_kept_percent": 93, "on_the_dopant_percent": 0.4}, "valence_edge": {"shift_eV": 0.141, "weight_kept_percent": 94, "on_the_dopant_percent": 5.1}, "next_valleys": [{"band": "conduction", "at": "L", "from_the_edge_when_undoped_eV": 0.337, "change_eV": -0.024}], "free_holes": {"with_the_dopant": {"fermi_level_below_the_valence_edge_eV": 0.261, "fermi_level_below_the_conduction_edge_eV": 1.755, "absorption_edge's_rise_eV": 0.406, "optical_mass_in_electron_masses": 0.398, "unscreened_plasma_energy_eV": 1.68}, "undoped_in_a_uniform_background": {"gap_change_eV": 0.009, "fermi_level_below_the_valence_edge_eV": 0.263, "absorption_edge's_rise_eV": 0.465, "optical_mass_in_electron_masses": 0.401, "unscreened_plasma_energy_eV": 1.67}, "undoped_with_rigid_bands": {"fermi_level_below_the_valence_edge_eV": 0.263, "absorption_edge's_rise_eV": 0.456, "optical_mass_in_electron_masses": 0.399, "unscreened_plasma_energy_eV": 1.68, "states_at_the_fermi_level_per_eV_cm3": 4.9e+21}}, "band_at_the_fermi_surface": {"slope_over_the_undoped_band's": 1.0, "at_each_pair_of_k_points": [0.99, 1.0, 1.0, 1.0], "with_only_the_seven_nearest_put_down_to_the_array": 0.99, "with_the_array's_own_slowing": 0.94, "weight_kept_percent": 92, "on_the_dopant_percent": 5.4, "mostly_in_its_shell": "p", "on_the_replaced_atom_when_undoped_percent": 2.7}, "scattering_potential_for_holes_eV_ang3": 47.0}, "LAK, a meta-GGA made for gaps and bonding": {"k_mesh": "6×6×6, through Γ", "spin": "It was run without spin.", "outcome": "Each dopant gives 1 free hole to the host's valence band, or 8.1×10²⁰ cm⁻³.", "gap_change_eV": -0.053, "conduction_edge": {"shift_eV": 0.079, "weight_kept_percent": 93, "on_the_dopant_percent": 0.4}, "valence_edge": {"shift_eV": 0.131, "weight_kept_percent": 94, "on_the_dopant_percent": 5.3}, "next_valleys": [{"band": "conduction", "at": "L", "from_the_edge_when_undoped_eV": 0.272, "change_eV": -0.016}], "free_holes": {"with_the_dopant": {"fermi_level_below_the_valence_edge_eV": 0.245, "fermi_level_below_the_conduction_edge_eV": 1.604, "absorption_edge's_rise_eV": 0.382, "optical_mass_in_electron_masses": 0.425, "unscreened_plasma_energy_eV": 1.62}, "undoped_in_a_uniform_background": {"gap_change_eV": 0.0, "fermi_level_below_the_valence_edge_eV": 0.246, "absorption_edge's_rise_eV": 0.436, "optical_mass_in_electron_masses": 0.427, "unscreened_plasma_energy_eV": 1.62}, "undoped_with_rigid_bands": {"fermi_level_below_the_valence_edge_eV": 0.247, "absorption_edge's_rise_eV": 0.437, "optical_mass_in_electron_masses": 0.425, "unscreened_plasma_energy_eV": 1.62, "states_at_the_fermi_level_per_eV_cm3": 5.2e+21}}, "band_at_the_fermi_surface": {"slope_over_the_undoped_band's": 1.0, "at_each_pair_of_k_points": [0.99, 1.0, 1.0, 1.0], "with_only_the_seven_nearest_put_down_to_the_array": 0.99, "with_the_array's_own_slowing": 0.94, "weight_kept_percent": 91, "on_the_dopant_percent": 5.6, "mostly_in_its_shell": "p", "on_the_replaced_atom_when_undoped_percent": 2.6}, "scattering_potential_for_holes_eV_ang3": 45.0}, "agreement": "The methods agree on the number of free carriers. At the undoped lattice the gap narrows in HSE06, r²SCAN, TASK and LAK. Against the rigid bands', the optical mass changes by no more than 8% in HSE06, r²SCAN, TASK and LAK."}, "run_times": ["PBEsol relaxation of a doped cell in VASP, 6 runs (64 atoms): 239 to 291 s each on 8 vCPUs (AMD EPYC, Intel Xeon).", "r²SCAN relaxation of a doped cell in VASP, 3 runs (64 atoms): 920 to 4,819 s each on 32 vCPUs (AMD EPYC).", "r²SCAN relaxation of a doped cell in VASP (54 atoms): 1,158 s on 16 vCPUs (AMD EPYC).", "r²SCAN bands of the doped cell in VASP (54 atoms): 1,383 s on 32 vCPUs (AMD EPYC).", "r²SCAN stress of the doped cell in VASP (54 atoms): 1,452 s on 32 vCPUs (AMD EPYC).", "r²SCAN stress of the undoped cell in VASP (54 atoms): 2,200 s on 32 vCPUs (AMD EPYC).", "r²SCAN bands of the undoped cell in VASP (54 atoms): 1,395 s on 32 vCPUs (AMD EPYC).", "r²SCAN bands of the undoped cell with carriers in a uniform background in VASP (54 atoms): 1,254 s on 32 vCPUs (AMD EPYC).", "TASK bands of the doped cell in VASP (54 atoms): 1,987 s on 32 vCPUs (AMD EPYC).", "TASK bands of the undoped cell in VASP (54 atoms): 1,028 s on 32 vCPUs (AMD EPYC).", "TASK bands of the undoped cell with carriers in a uniform background in VASP (54 atoms): 2,276 s on 32 vCPUs (AMD EPYC).", "LAK bands of the doped cell in VASP (54 atoms): 1,047 s on 32 vCPUs (AMD EPYC).", "LAK bands of the undoped cell in VASP (54 atoms): 1,408 s on 32 vCPUs (AMD EPYC).", "LAK bands of the undoped cell with carriers in a uniform background in VASP (54 atoms): 1,067 s on 32 vCPUs (AMD EPYC).", "HSE06 bands of the doped cell in VASP (54 atoms): 6,976 s on 32 vCPUs (AMD EPYC).", "HSE06 bands of the undoped cell in VASP (54 atoms): 5,748 s on 32 vCPUs (AMD EPYC).", "HSE06 bands of the undoped cell with carriers in a uniform background in VASP (54 atoms): 4,591 s on 32 vCPUs (Intel Xeon)."]}